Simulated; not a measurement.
{"material": "amorphous Fe₆₃B₁₄Co₁₃Hf₁₀", "nominal_atomic_percent": {"B": 14.0, "Co": 13.0, "Fe": 63.0, "Hf": 10.0}, "how_its_cells_were_made": "The learned potential PET-OMat-S 1.0 cooled 4 melts of about 100 atoms (starting temperature 3900 to 4300 K) at 110 to 120 K/ps, with its pressure corrected to DFT's, to 45% of their starting temperature, and then to 300 K in a few ps. VASP, in r²SCAN at one k-point, with collinear spin from a ferromagnetic start, then relaxed each glass's atoms and volume at 0 K. So fast a quench leaves more disorder than a real glass has, and the composition may really crystallise or unmix.", "cell": "Number 1 of 4. One cell's values scatter about the glass's.", "atoms_in_the_cell": {"B": 13, "Co": 13, "Fe": 62, "Hf": 10}, "structure": {"method": "A learned potential's quench, relaxed in r²SCAN by VASP.", "cubic_cell_side_angstrom": 10.505, "positions_angstrom": {"B": [[10.5, 10.01, 9.82], [9.76, 7.68, 1.71], [3.5, 0.73, 3.92], [5.43, 3.73, 2.97], [10.32, 0.94, 4.87], [1.69, 2.11, 6.88], [9.98, 3.58, 3.1], [4.14, 8.08, 7.81], [8.69, 1.56, 1.14], [5.05, 4.2, 7.02], [7.6, 8.77, 8.52], [2.24, 4.42, 4.49], [1.04, 4.7, 8.51]], "Co": [[3.87, 5.14, 5.66], [1.52, 0.78, 3.11], [7.91, 0.02, 10.17], [8.09, 4.18, 9.52], [7.68, 7.01, 1.99], [0.63, 2.32, 1.48], [10.26, 1.63, 6.83], [7.04, 0.67, 1.9], [4.16, 7.52, 5.72], [8.04, 5.06, 3.74], [2.46, 5.13, 10.03], [2.75, 6.92, 1.26], [6.39, 1.74, 6.05]], "Fe": [[6.48, 6.07, 5.85], [8.32, 9.26, 2.35], [3.3, 3.06, 3.05], [8.51, 8.22, 6.63], [6.36, 6.6, 10.41], [5.3, 2.56, 1.36], [1.98, 6.59, 5.0], [9.98, 0.02, 1.21], [1.15, 0.24, 8.14], [5.76, 5.66, 3.53], [6.09, 8.39, 6.78], [9.75, 1.71, 9.72], [8.76, 6.09, 0.09], [0.14, 7.33, 6.09], [1.48, 4.54, 2.15], [1.12, 8.85, 1.04], [9.74, 5.59, 2.18], [7.43, 2.76, 2.88], [5.1, 6.21, 7.76], [2.31, 8.87, 6.49], [9.65, 3.83, 7.86], [9.51, 1.49, 3.08], [6.48, 8.94, 0.87], [7.12, 4.17, 7.33], [7.17, 2.31, 10.44], [9.13, 10.22, 8.15], [3.72, 9.07, 0.79], [6.73, 10.47, 7.65], [3.4, 0.81, 1.83], [6.82, 4.7, 1.41], [5.04, 7.3, 1.87], [3.15, 1.43, 8.3], [7.52, 6.6, 8.28], [9.02, 3.55, 1.27], [0.12, 4.31, 10.31], [4.02, 6.89, 9.8], [5.21, 10.05, 2.73], [1.18, 4.27, 6.38], [0.35, 8.42, 8.42], [10.39, 9.76, 6.22], [4.33, 10.14, 7.42], [1.12, 2.73, 8.76], [0.12, 5.14, 4.37], [9.99, 6.16, 8.33], [0.63, 6.69, 0.15], [3.11, 3.94, 7.93], [8.89, 5.67, 6.18], [5.37, 2.24, 7.96], [0.99, 2.71, 4.42], [9.06, 7.23, 4.07], [5.65, 8.56, 9.18], [9.01, 8.4, 10.23], [1.84, 0.43, 0.01], [8.05, 1.95, 7.9], [2.77, 9.06, 9.12], [6.04, 3.79, 5.0], [4.3, 4.92, 1.37], [5.4, 1.73, 3.72], [4.9, 10.23, 5.19], [3.4, 5.84, 3.35], [1.9, 0.49, 5.5], [1.01, 7.03, 2.81]], "Hf": [[3.1, 8.74, 3.54], [8.84, 3.08, 5.31], [0.1, 9.3, 3.7], [2.88, 2.84, 0.26], [7.94, 0.12, 4.89], [5.36, 4.27, 9.55], [2.27, 6.53, 7.72], [5.04, 0.54, 10.08], [6.39, 8.14, 4.08], [3.7, 2.5, 5.7]]}}, "density": {"method": "The volume that VASP's r²SCAN gave after the learned potential's quench.", "known_error": "Against 31 measured amorphous metals it was 3% high on average, and its root-mean-square error in a change was 9%.", "g_per_cm3": 8.81}}